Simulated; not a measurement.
{"formula": "MoPt2Cu", "space_group": "Pmmm", "property": "relaxed structure and formation energy", "method": {"name": "r²SCAN", "program": "our DFT code", "known_error": "On alloys and other crystals with few anions or none in our tests, it missed measured formation enthalpies by 0.05 eV per atom and volumes by 1.5% on average. Its competing phases and elements may have used any of our builds. Put on one zero, their energies agreed within 0.13 meV per atom in nine of ten, but about one magnetic run in fifty ended in another state."}, "notes": ["A learned potential took the relaxation's first steps, and DFT finished it. No distortion of lower symmetry was looked for, except any that an order of spins or orbitals brings, so the crystal may be unstable against one.", "The values with spin–orbit coupling rest on a further run, with no atom moved and the spins started along c. All the others leave it out. In our tests on six compounds, our DFT code and VASP differed by 0.01 eV per atom on average in the coupling's effect on the formation energy.", "The hull is built from a list of measured and predicted phases of these elements, in the same method. Most of those were relaxed by a learned potential and then loosely by DFT, which in a few left the potential's cell as it was.", "In our tests the cohesive energies of 22 transition metals missed by 0.4 eV per atom on average, and a compound carries its elements' errors in proportion.", "The states at the Fermi level are averaged over about 0.1 eV.", "The formation energy is relative to bcc Mo, fcc Pt and fcc Cu.", "Our list of phases has no other structure of this formula, so none was compared."], "caution": "Some of these results are doubtful; see the notes after them.", "structure": {"cell": {"a": 2.751, "b": 3.859, "c": 5.418}, "sites": [["Mo", "1a", 0, 0, 0], ["Pt", "2t", 0.5, 0.5, 0.2515], ["Cu", "1c", 0, 0, 0.5]], "relaxed_in": "r²SCAN", "before_relaxation": {"source": "a calculated one from the Alexandria database", "space_group": "Pmmm", "cell": {"a": 2.774, "b": 3.897, "c": 5.458}, "sites": [["Mo", "1a", 0, 0, 0], ["Pt", "2t", 0.5, 0.5, 0.2505], ["Cu", "1c", 0, 0, 0.5]]}}, "values": {"formation_energy_eV_per_atom": -0.238, "energy_above_hull_meV_per_atom": 66, "cohesive_energy_eV_per_atom": 5.46, "band_gap_eV": 0.0, "states_at_fermi_level_per_eV_per_atom": 0.55, "unenhanced_sommerfeld_coefficient_mJ_per_K2_per_mol_of_atoms": 1.29, "density_g_per_cm3": 15.86, "volume_Å3_per_atom": 14.38, "magnetic_order": "antiferromagnetic", "kind_of_order_is_decided_in_this_method": true, "net_moment_μB_per_formula_unit": 0.0, "formation_energy_with_spin_orbit_eV_per_atom": -0.227, "band_gap_with_spin_orbit_eV": 0.0, "states_at_fermi_level_with_spin_orbit_per_eV_per_atom": 0.58, "dimensions_of_bonding": 3, "is_polar": false, "nearest_neighbours_Å": {"Pt–Pt": 2.69, "Mo–Cu": 2.71}, "neighbours": {"Mo": "2 Cu at 2.71 Å, 8 Pt at 2.73 Å and 2 Mo at 2.75 Å [cuboctahedron]", "Pt": "4 Pt (1 at 2.69, 1 at 2.73 and 2 at 2.75 Å), 4 Cu at 2.73 Å and 4 Mo at 2.73 Å [cuboctahedron]", "Cu": "2 Mo at 2.71 Å, 8 Pt at 2.73 Å and 2 Cu at 2.75 Å [cuboctahedron]"}, "lowest_mixture_of_other_formulas": [{"formula": "MoPt2", "space_group": "Immm", "share_of_atoms": 0.5, "formation_energy_eV_per_atom": -0.387, "structure_is_from": "the Materials Project"}, {"formula": "PtCu3", "space_group": "Pm-3m", "share_of_atoms": 0.333, "formation_energy_eV_per_atom": -0.158, "structure_is_from": "the Materials Project"}, {"formula": "MoPt", "space_group": "Pmma", "share_of_atoms": 0.167, "formation_energy_eV_per_atom": -0.348, "structure_is_from": "the Materials Project"}], "energy_above_that_mixture_meV_per_atom": 66}, "notes_on_the_results": {"notes": ["Only some starts reach its moments, and DFT often gives such a metal moments that the real one lacks, so this one's may not be real."]}, "run_times": {"relaxation_and_ground_state": ["The learned potential PET-MAD, first guess at the structure, which DFT may not use (4 atoms): 15 s on 4 vCPUs (AMD EPYC).", "Our DFT code, r²SCAN single point, 17 runs: from 6 s (4 atoms, 560 k-points, light settings) to 28 s (8 atoms, 300 k-points, spin-polarised, light settings) on 4 vCPUs (Intel Xeon), summing to 4.2 min.", "Our DFT code, r²SCAN single point, 2 runs (8 atoms, 1,728 k-points, spin-polarised): 42 to 47 s each on 16 vCPUs (Intel Xeon).", "Our DFT code, r²SCAN relaxation, 2 runs (4 atoms, 630 k-points): 14 s (4 steps) and 17 s (5 steps) on 4 vCPUs (Intel Xeon).", "Our DFT code, r²SCAN relaxation, 4 runs: from 17 s (4 atoms, 3,640 k-points, 5 steps) to 76 s (8 atoms, 1,728 k-points, spin-polarised, 4 steps) on 16 vCPUs (Intel Xeon), summing to 2.2 min.", "Our DFT code, r²SCAN single point with band energies (8 atoms, 1,728 k-points, bands at 311 k-points, spin-polarised): 70 s on 16 vCPUs (Intel Xeon).", "Our DFT code, r²SCAN single point with density of states (8 atoms, 216 k-points, 1,728-point k-mesh for the density of states, spin-polarised): 15 s on 16 vCPUs (Intel Xeon).", "Our DFT code, r²SCAN+SOC single point with density of states (8 atoms, 216 k-points, 1,728-point k-mesh for the density of states): 53 s on 16 vCPUs (Intel Xeon).", "Together these used 1.9 vCPU-hours."]}}